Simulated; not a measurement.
{"formula": "RbSb2S4", "space_group": "P-1", "property": "Bader charges", "method": {"name": "r²SCAN+rVV10, with Bader's analysis of the density", "program": "our DFT code", "known_error": "In our tests on over 100 crystals, our DFT code's and VASP's mean charges of an element differed by 0.01 e in the median, and by about 0.3 e at most, in perchlorates, where our DFT code's match a calculation with all the electrons."}, "notes": ["Sites are numbered by element in the order of the structure's list, and are given only where an element's atoms differ by 0.05 e or more.", "A Bader charge is not an oxidation state: in a salt it's usually smaller, and in an alloy it also counts how the atoms share the space.", "Our own script averages the atoms' charges, and gives any maximum of the density on a bond between two like atoms of a non-metal or metalloid to those atoms.", "The values leave out spin–orbit coupling.", "The remaining notes are on the crystal's structure and ground state.", "The gap in r²SCAN+rVV10 is typically 20 to 30% too narrow, by our tests."], "structure": {"cell": {"a": 6.267, "b": 6.727, "c": 9.362, "alpha": 81.13, "beta": 87.52, "gamma": 75.16}, "sites": [["Rb", "2i", 0.1795, 0.1718, 0.0675], ["Sb", "2i", 0.1619, 0.1829, 0.5519], ["Sb", "2i", 0.4282, 0.5968, 0.6768], ["S", "2i", 0.088, 0.4817, 0.7215], ["S", "2i", 0.2114, 0.8484, 0.3978], ["S", "2i", 0.3132, 0.9295, 0.7734], ["S", "2i", 0.3993, 0.5783, 0.0763]], "relaxed_in": "r²SCAN+rVV10", "starting_structure": "a calculated one from the Open Quantum Materials Database"}, "values": {"mean_charges_e": {"Rb": 0.84, "Sb": 1.22, "S": -0.82}, "charges_of_unlike_sites_e": {"S1": -0.91, "S2": -0.92, "S3": -0.92, "S4": -0.52}, "mean_basin_volumes_Å3": {"Rb": 27.5, "Sb": 22.9, "S": 28.8}}, "ground_state": {"method": "r²SCAN+rVV10", "program": "our DFT code", "energy_above_hull_meV_per_atom": 0, "magnetic_order": "none"}, "run_times": {"this_property": ["Our DFT code, r²SCAN+rVV10 single point with Bader charges (14 atoms, 120 k-points): 25 s on 16 vCPUs (Intel Xeon)."]}}